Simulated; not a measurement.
{"formula": "BaAgF6", "space_group": "P-1", "property": "magnetic ground state among collinear orders", "method": {"name": "r²SCAN", "program": "dft", "known_error": "On insulators without a U in our tests, it told rightly whether a magnet has a net moment or is an antiferromagnet in 124 of 135, missed measured ordered moments by 0.4 μB on average, and gave an order to 9 of 22 that really have none. Its competing phases and elements may have used any of our builds. Put on one zero, their energies agreed within 0.13 meV per atom in nine of ten, but about one magnetic run in fifty ended in another state."}, "notes": ["The moments are spins alone, and a site's is that within a sphere whose radius is about 0.4 of its atom's shortest bond.", "A label such as F1 counts that element's sites, in the structure's order."], "caution": "Some of these results are doubtful; see the notes after them.", "values": {"magnetic_order": "antiferromagnetic", "kind_of_order_is_decided_in_this_method": true, "net_moment_μB_per_formula_unit": 0.0, "site_moments_μB": {"Ag": [0.38, -0.38], "F1": [0.03, -0.03], "F2": [0.03, -0.03], "F3": [0.22, -0.22]}, "list_of_orders": [{"order": "the ground state's order (spins opposed in none of the Ag–Ag pairs at 4.71 Å, all at 4.98 Å and none at 5.07 Å)", "energy_meV_per_magnetic_atom": -3.8}, {"order": "spins opposed in none of the Ag–Ag pairs at 4.71 Å, none at 4.98 Å and all at 5.07 Å", "energy_meV_per_magnetic_atom": -3.8}, {"order": "spins opposed in all of the Ag–Ag pairs at 4.71 Å, all at 4.98 Å and none at 5.07 Å", "energy_meV_per_magnetic_atom": -3.7}, {"order": "spins opposed in all of the Ag–Ag pairs at 4.71 Å, none at 4.98 Å and all at 5.07 Å", "energy_meV_per_magnetic_atom": -3.4}, {"order": "parallel spins", "energy_meV_per_magnetic_atom": 0}]}, "structure": {"cell": {"a": 4.713, "b": 5.075, "c": 4.982, "alpha": 96.56, "beta": 98.29, "gamma": 98.62}, "sites": [["Ag", "1d", 0.5, 0, 0], ["Ba", "1g", 0, 0.5, 0.5], ["F", "2i", 0.1587, 0.7696, 0.0613], ["F", "2i", 0.269, 0.0593, 0.6672], ["F", "2i", 0.433, 0.3439, 0.2427]], "relaxed_in": "r²SCAN", "starting_structure": "a calculated one from the Alexandria database"}, "ground_state": {"method": "r²SCAN", "program": "dft", "energy_above_hull_meV_per_atom": 0}, "notes_on_the_results": {"notes": ["By their coarse meshes of k-points, the list's energies can be several meV off.", "Spins are parallel out to 4.71 Å, and opposed in all of the Ag–Ag pairs at 4.98 Å and in none at 5.07 Å. The spins form alternating (001) layers, 4.9 Å apart.", "This is the lowest state found from 13 collinear starts. The list's distances and energies, per Ag, are from rougher runs with fewer k-points, on the structure relaxed from parallel spins. With the full k-points, and relaxed only where that promised a gain, this state lies 3.8 meV per Ag below parallel spins. Relaxing this order promised next to no gain, so its structure is the one to which the parallel start relaxed. The list leaves out further states, from −0.4 up.", "Without a U, the gap in r²SCAN of a compound with moments on an open d shell can be several times too narrow."]}}